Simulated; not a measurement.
{"formula": "PdCu5Ga2", "space_group": "Pbam", "property": "electric field gradients and quadrupole couplings", "method": {"name": "r²SCAN", "program": "our DFT code", "known_error": "In our tests on 74 crystals, 83 quadrupole couplings of various elements lay typically 10% from the measured ones, and within 25% four times in five, though small ones can be far off."}, "notes": ["The gradients are for atoms at rest. Vzz is the tensor's principal value of largest size. A coupling is the size of eQVzz/h, for the isotope's tabulated quadrupole moment Q (Stone, IAEA, INDC(NDS)-0833, 2021). A site's number counts its element's sites in the structure's order.", "The gradient at Pd is what is left of large parts that cancel. In our repeats of gradients over 0.3 × 10²¹ V/m² that passed our other checks, our DFT code's and VASP's sizes differed by over a quarter at 3 of 36 sites of Pd and 12 of 55 of Pt."], "caution": "Some of these results are doubtful; see the notes after them.", "structure": {"cell": {"a": 5.225, "b": 10.456, "c": 3.69}, "sites": [["Pd", "2a", 0, 0, 0], ["Cu", "2c", 0, 0.5, 0], ["Cu", "4g", 0.0094, 0.2558, 0], ["Cu", "4h", 0.2383, 0.6315, 0.5], ["Ga", "4h", 0.2443, 0.8755, 0.5]], "relaxed_in": "r²SCAN", "starting_structure": "a calculated one from the Alexandria database"}, "values": {"sites": {"Pd": {"Vzz_1e21_V_per_m2": -5.67, "asymmetry": 0.26, "isotope": "105Pd", "quadrupole_coupling_size_MHz": 90.6, "highest_NQR_line_MHz": 26.8}, "Cu1": {"Vzz_1e21_V_per_m2": -3.7, "asymmetry": 0.38, "Vzz_axis": "at 61° to its shortest bond (to Cu)", "isotope": "63Cu", "quadrupole_coupling_size_MHz": 19.7, "highest_NQR_line_MHz": 10.1}, "Cu2": {"Vzz_1e21_V_per_m2": -3.29, "asymmetry": 0.11, "Vzz_axis": "at 47° to its shortest bond (to Cu)", "isotope": "63Cu", "quadrupole_coupling_size_MHz": 17.5, "highest_NQR_line_MHz": 8.76}, "Cu3": {"Vzz_1e21_V_per_m2": -3.47, "asymmetry": 0.46, "Vzz_axis": "along c", "isotope": "63Cu", "quadrupole_coupling_size_MHz": 18.4, "highest_NQR_line_MHz": 9.53}, "Ga": {"Vzz_1e21_V_per_m2": 2.08, "asymmetry": 0.39, "isotope": "69Ga", "quadrupole_coupling_size_MHz": 8.59, "highest_NQR_line_MHz": 4.41}}}, "ground_state": {"method": "r²SCAN", "program": "our DFT code", "energy_above_hull_meV_per_atom": 34, "magnetic_order": "none"}, "notes_on_the_results": {"notes": ["By Löwdin's projections, Cu1's d orbitals hold 9.75 electrons, and dxy + dx²−y² − (dxz + dyz)/2 − dz² is −0.03, with z along the axis of Vzz; Cu2's d orbitals hold 9.75 electrons, and dxy + dx²−y² − (dxz + dyz)/2 − dz² is −0.04, with z along the axis of Vzz; Cu3's d orbitals hold 9.75 electrons, and dxy + dx²−y² − (dxz + dyz)/2 − dz² is −0.04, with z along the axis of Vzz. These counts move charge from anions to cations, so they compare only between sites with like neighbours, and to about 0.03 electron. A positive imbalance makes Vzz more positive, but uneven p orbitals, which aren't counted, often outweigh it.", "At Pd and Ga, a coarser mesh of k-points may change the gradient by up to a quarter, or by 0.04 × 10²¹ V/m² where it is small."]}, "run_times": {"this_property": ["Our DFT code, r²SCAN single point with electric field gradients, 2 runs (16 atoms): 19 s (420 k-points) and 43 s (936 k-points) on 16 vCPUs (AMD EPYC).", "Our DFT code, r²SCAN single point (16 atoms, 420 k-points): 21 s on 16 vCPUs (AMD EPYC).", "Together these used 22 vCPU-minutes."]}}